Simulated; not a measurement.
{"formula": "MoB2O6", "space_group": "Ibam", "property": "band gap", "method": {"name": "HSE06, without phonons or spin–orbit coupling, but for the values that name the coupling", "program": "dft", "known_error": "In our tests on 25 oxides of early transition metals to which it gave 2 to 4 eV, HSE06 missed the measured gap, mostly an edge of absorption, by 0.4 eV on average, and was usually too wide."}, "notes": ["HSE06's band edges were sought on its k-mesh, at points where the ground state's bands lie at or near their edges, and where its own levels pointed to a narrower gap. So a place that symmetry doesn't fix is usually taken from those bands, and is only rough.", "Coordinates of k are in the reciprocal axes of the conventional cell."], "structure": {"cell": {"a": 4.384, "b": 10.228, "c": 8.941}, "sites": [["Mo", "4a", 0, 0, 0.25], ["B", "8j", 0.1539, 0.1872, 0], ["O", "8j", 0.1673, 0.7994, 0], ["O", "16k", 0.2355, 0.0983, 0.1349]], "relaxed_in": "r²SCAN", "starting_structure": "a calculated one from the Alexandria database"}, "values": {"band_gap_eV": 3.96, "gap_type": "indirect, but nearly direct", "valence_top_at": "zone-boundary point k = (0, 1, 0)", "conduction_bottom_at": "near k = (0.34, 0, 0)", "least_direct_gap_eV": 3.97, "least_direct_gap_at": "zone-boundary point k = (0, 1, 0)", "band_gap_with_spin_orbit_eV": 3.96}, "ground_state": {"method": "r²SCAN", "program": "dft", "energy_above_hull_meV_per_atom": 95, "band_gap_eV": 2.88, "magnetic_order": "none"}, "notes_on_the_results": {"notes": ["Spin–orbit coupling doesn't change the gap in r²SCAN on this structure, and so is taken not to change HSE06's."]}, "run_times": {"this_property": ["HSE06 single point with band energies (18 atoms, 81 k-points, bands at 6 k-points): 33 s on 16 vCPUs (Intel Xeon).", "r²SCAN+SOC single point with band energies (18 atoms, 48 k-points, with a search for the band edges over many further k-points): 11 s on 16 vCPUs (Intel Xeon).", "Together these used 12 vCPU-minutes.", "Of these, the runs added for a study of the band edges with spin–orbit coupling (methods run: r²SCAN+SOC) used 2.9 vCPU-minutes.", "A calculation may also rest on runs that weren't added for it."]}}